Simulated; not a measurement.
{"formula": "Ga2O3", "space_group": "Pbcn", "property": "point defect", "of": {"defect": "Al on Ga's site"}, "method": {"name": "r²SCAN supercell at one k-point, searched from several starting structures in PBEsol, relaxed in VASP, given its energies by single points in our DFT code, corrected for its size, and set against HSE06's band edges", "program": "VASP 6.6.1 for the supercells' structures, with our DFT code for their energies, our DFT code for the band edges and the permittivity, and pydefect 0.10.1 for the correction", "known_error": "This sort of defect wasn't checked systematically, but donors' levels deeper than 0.1 eV were 0.4 eV from measured ones on average, and anion vacancies' 0.6 eV, and localised holes were up to 0.8 eV too deep; formation energies were 0.5 eV off for Schottky and Frenkel pairs, nearly all in halides, and a like calculation of neutral oxygen vacancies was 0.8 eV off. All those tests but the oxygen vacancies' had VASP's energies for the supercells, and not our DFT code's. The cells weren't relaxed again in our DFT code, which would usually change the energies only slightly. A capture's relaxation and emission peak are more sensitive to that."}, "notes": ["Charges from +2 to −2 were calculated, in a supercell of 80 atoms whose images lie 10.0 Å apart. There, at one mean-value k-point, away from Γ, VASP relaxed 16 defect structures with PBEsol, and then, with r²SCAN, the best at each charge that the defect held. A relaxation stops, often at its first step in the second functional, once it is predicted to gain under 4 meV more in the first or 8 meV in the second, and that gain is counted. One that runs out of steps may have up to 50 meV left. The size correction (after Kumagai and Oba) uses a static permittivity of 13.2 to 19.3 by axis.", "The remaining notes are on the crystal's structure and ground state.", "The gap in r²SCAN is typically 20 to 30% too narrow, by our tests."], "caution": "The crystal's structure or ground state is in some doubt; see the notes after the results.", "values": {"host_band_gap_eV": 4.3, "stable_charges": null, "transition_levels": [{"charges": "+2/+1", "above_valence_band_eV": null, "below_conduction_band_eV": null}, {"charges": "+1/0", "above_valence_band_eV": null, "below_conduction_band_eV": null}], "formation_energy_with_fermi_level_at_valence_band_top_eV": {"+2": null, "+1": -0.59, "0": 0.41}, "formation_energy_with_fermi_level_in_mid_gap_eV": 0.41, "growth_for_these_energies": {"favours_the_defect": "most", "chemical_potentials_from_elements_at_0_K_eV": {"Al": -3.87, "Ga": -0.57}, "in_equilibrium_with": ["solid GaAlO₃ from the Materials Project"]}, "unpaired_electrons": {"+2": null, "+1": 1, "0": 0}, "capture_of_a_carrier": {"charge_before": 1, "captures": "electron", "zero_phonon_line_eV": 3.29, "relaxation_energy_eV": 1.44, "mean_phonon_energy_meV": 61, "huang_rhys_factor": 23.8, "classical_barrier_to_nonradiative_capture_eV": 0.59, "emission_peak_if_radiative_eV": 1.85, "emission_width_at_300_K_eV": 0.77}}, "structure": {"cell": {"a": 7.351, "b": 4.996, "c": 5.11}, "sites": [["Ga", "8d", 0.1138, 0.2473, 0.0286], ["O", "4c", 0, 0.9525, 0.25], ["O", "8d", 0.1538, 0.3925, 0.3971]], "relaxed_in": "r²SCAN", "starting_structure": "a calculated one from the Materials Cloud three-dimensional crystals database, as copied in the data set Massive Atomic Diversity"}, "ground_state": {"method": "r²SCAN", "program": "our DFT code", "energy_above_hull_meV_per_atom": 77, "magnetic_order": "none"}, "notes_on_the_results": {"notes": ["Aligned by the mean electrostatic potential, HSE06's valence-band top lies 0.80 eV below r²SCAN's, and its conduction-band bottom 0.26 eV above r²SCAN's, whose gap is 3.24 eV with the supercell's settings. Unless it is said below, a deep level stays put while those edges move, so its depth changes by that edge's shift.", "The formation energies and levels are from single points in our DFT code with r²SCAN, at the same k-point, on the structures that VASP relaxed: the perfect cell's and the defect's at charges of +2, +1 and 0, and also as the trapped hole distorts it. The elements' energies are our DFT code's too, as the chemical potentials are. The structures, the spins, the orbitals that decide which states count and the relaxation that follows a capture are VASP's. So are r²SCAN's own gap and band edges above, and the energy by which the perfect crystal traps a carrier, which therefore compares only roughly with the energies here.", "The level (+2/+1) isn't settled, since if the localised hole comes out too deep, it comes out too near the valence band. At the level (+1/0) the hole is localised on a pair of O that were 2.59 Å apart. Its energy is taken from the orbital that it empties, in the distorted cell with that orbital filled, since r²SCAN would spread it out, and moves with the valence-band top from r²SCAN to HSE06.", "At a charge of 0, it has 6 O at 1.86 to 2.05 Å, where Ga had 6 O at 1.93 to 2.13 Å. At a charge of +2, it has 6 O at 1.84 to 1.95 Å, where Ga had 6 O at 1.93 to 2.13 Å, and lies 0.3 Å off the site, and two O have formed a bond of 1.54 Å. At a charge of +1 the defect has the localised hole. It is shared by two O, which close from 2.59 to 2.27 Å and hold 52% and 30% of its orbital.", "At a charge of +1 the defect can capture an electron from the conduction-band bottom, which frees 3.29 eV. The atoms then move, by 2.5 amu^½ Å in mass-weighted distance, and give 1.44 eV to phonons, so the emission peaks at 1.85 eV. Of that relaxation, 0.36 eV is the correction for the cell's size, mostly for the ions' polarisation beyond it. The motion and its forces are only those within the cell. By the forces that set off that motion, the phonons' mean energy is 61 meV, and so the Huang–Rhys factor is 24. That makes the band 0.70 eV wide at half its height in the cold, and 0.77 eV at 300 K. The two states' parabolas cross 0.59 eV up, which is the classical barrier to capture without light. Any error in HSE06's gap passes into these energies. Stiff modes rule the phonons' mean energy, so the Huang–Rhys factor is a lower bound. In our tests in GaN, this method's emission peaks were 0.15 to 0.9 eV too low.", "By this method a hole also traps itself in the perfect crystal, by 0.76 eV, so no more than the rest of its depth binds it to the defect.", "O₂ is taken as no richer than at 1000 K and 1 bar, and all else is at 0 K. With the Fermi level near enough to the valence-band top its energy is below zero, so it would form until it had pushed the Fermi level back.", "The charge +1 came out stable by no more than this method's error, so it may not be stable at all. An electron that might trap itself beside it wasn't sought. This Al has no valence electron left to give once the defect's charge is 0, so at +2 the further holes are on the host's atoms. Only the nearest neighbours are listed, so longer bonds may be left out. HSE06 often makes so wide a gap too narrow, by a few tenths of an eV or, in the widest, by over 2 eV, so levels may lie further from one edge or both than is given, and one just inside the true gap may be missed. The edges' error also passes into the formation energies of charged states, and of those with a shallow or localised carrier.", "With two or more holes, this defect may have a lower structure than the search found, since the atoms around it can then bond or move in more ways than were tried. So the values that this is likeliest to change aren't given, and the others are for the structures that were found.", "The remaining notes are on the crystal's structure and ground state.", "The crystal lies 77 meV per atom above another structure of this formula, a measured one (COD 2004987) in space group C2/m."]}, "run_times": {"this_property": ["Our DFT code, r²SCAN single point (20 atoms, 75 k-points): 8 s on 4 vCPUs (AMD EPYC).", "Our DFT code, HSE06 single point with band energies (20 atoms, 36 k-points, bands at 4 k-points): 67 s on 16 vCPUs (AMD EPYC).", "Our DFT code, r²SCAN single point with band energies (20 atoms, 96 k-points, bands at 4 k-points): 11 s on 4 vCPUs (AMD EPYC).", "Our DFT code, r²SCAN DFPT Γ-point phonons, permittivity and Born charges with their ground state (20 atoms, 75 k-points, further k-points of its own for the field's response): 37 s on 16 vCPUs (AMD EPYC).", "pydefect, finite-size charge corrections, 22 runs: 2 to 4 s each on 4 vCPUs (AMD EPYC), summing to 55 s.", "Our DFT code, r²SCAN single point, 5 runs (80 atoms, 1 k-point): from 21 s to 51 s (spin-polarised, charged cell) on 4 vCPUs (Intel Xeon), summing to 2.6 min.", "Our DFT code, r²SCAN single point with band energies (20 atoms, 96 k-points, bands at 14 k-points): 19 s on 4 vCPUs (Intel Xeon).", "Its runs, timed or not, include those on the perfect crystal, and any on an element, but not those behind its hull of competing phases."]}}